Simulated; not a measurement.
{"formula": "Zr6Sn2P", "space_group": "P-62m", "property": "optical response and colour of a metal", "method": {"name": "r²SCAN", "program": "dft", "known_error": "In our tests on 21 metals, its reflectance near 633 nm missed the measured one by 4 percentage points in the median, but by 19 to 28 in copper, TiN and AuAl₂, and in an earlier test by 38 in VN."}, "notes": ["The spectrum is that of independent particles, without local fields or spin–orbit coupling. The free electrons' damping isn't calculated, but taken as 0.1 eV. The transitions between bands are smeared by 0.1 eV, and their lifetimes, which would smooth peaks and dips, are left out.", "A reflectance is a flat surface's at normal incidence, and the colour is that of its mirror reflection in daylight. They and ε are means over polarisations. The film is free-standing and has that mean ε, and the sunlight is AM1.5G. The sphere is far smaller than the wavelength, and a value for a range is a mean over photon energy. The dip is the lowest clear local minimum from 390 to 750 nm, and its place is only rough.", "The lowest plasmon is taken as the first energy at which ε₁ rises through zero with an ε₂ under 2, or under 5 if that zero is sharp. The strongest peak of energy loss can lie far higher. Over 8 eV ε₁ often grazes zero, so the plasmon can be many eV wide, and another zero could have counted. Its energy hasn't been tested against measurement."], "values": {"unscreened_plasma_energy_of_free_electrons_eV": 2.25, "least_unscreened_plasma_energy_over_polarisations_eV": 1.47, "polarisation_of_plasmon_and_onset": "along c", "lowest_plasmon_eV": 16.66, "interband_onset_eV": null, "reflectance_percent": {"450 nm": 42, "550 nm": 49, "633 nm": 59, "650 nm": 60}, "permittivity_at_633_nm": {"ε1": -4.9, "ε2": 21}, "dip_in_reflectance": {"wavelength_nm": 450, "reflectance_percent": 42}, "interband_ε2": {"0.5 eV": 45, "0.75 eV": 44, "1 eV": 37, "1.25 eV": 35, "1.5 eV": 30, "2 eV": 19, "3 eV": 16, "5 eV": 7.5}, "plasmonic_quality_−ε1/ε2_at_633_nm": 0.24, "colour_CIELAB": {"L*": 76, "a*": 7, "b*": 7, "C*": 10}, "sunlight_absorbed_by_an_opaque_piece_percent": 45, "daylight_through_a_10_nm_film_percent": 31, "width_of_hyperbolic_range_eV": 0.0, "absorption_of_a_small_sphere_in_water_um2_per_um3": {"400 to 700 nm": 16, "700 to 1350 nm": 4.1}, "mean_interband_ε2_from_800_to_2500_nm": 38}, "structure": {"cell": {"a": 7.609, "c": 3.853}, "sites": [["Zr", "3f", 0.2419, 0, 0], ["Zr", "3g", 0.6111, 0, 0.5], ["Sn", "2c", "1/3", "2/3", 0], ["P", "1b", 0, 0, 0.5]], "relaxed_in": "r²SCAN", "starting_structure": "a guess, made by putting other elements into another crystal's structure, and relaxing or resizing it with learned potentials"}, "ground_state": {"method": "r²SCAN", "program": "dft", "energy_above_hull_meV_per_atom": 0, "magnetic_order": "none"}, "notes_on_the_results": {"notes": ["The free electrons' plasma energy is 2.25 eV (1.5 across c and 3.3 along c). The plasmon is given for light polarised along c, where the crystal conducts best. That polarisation's ε₁ first rises through zero at 0.67 eV, but with an ε₂ of 27 that is too damped to count as a plasmon. The lowest zero that is sharp, or has little loss, is the plasmon at 16.66 eV.", "Up to 8 eV, the mean ε₂ of the transitions between bands has a local peak of 9.5 at 6.3 eV. For light polarised along c, the ε₂ of the transitions between bands is already over 1 at 0.3 eV, the lowest energy that is looked at, so no onset is given. A clear window, in which it stays under 1 just above the plasmon, is looked for only where the plasmon lies under 5 eV.", "At 633 nm, by axis, ε is −6.8 + 22i across c and −0.97 + 17i along c. Depending on the polarisation, it reflects 62% across c and 52% along c, a contrast of 10 points.", "The absorption of a small sphere of it in water has no strong, clear peak between 0.5 and 5 eV, but rises to 53 μm² per μm³ by 5 eV. The sphere's plasmon needs ε₁ near −3.5 and a small ε₂.", "From 4.66 eV to 5.41 eV, ε₁ is negative for one polarisation and positive for another, and that is the widest of several such stretches. But to count as hyperbolic it has to be larger in size than ε₂ in both, and no such range is 0.05 eV wide. Within that stretch it comes nearest at 4.92 eV, where ε is 1.9 + 7.0i across c and −1.9 + 6.8i along c."]}, "run_times": {"this_property": ["r²SCAN single point with independent-particle optics (9 atoms, 396 k-points, 139 bands, k·p interpolation between the k-points): 84 s on 4 vCPUs (AMD EPYC)."]}}